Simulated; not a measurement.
{"formula": "La3Mg2Ga", "space_group": "P-3m1", "property": "optical response and colour of a metal", "method": {"name": "r²SCAN", "program": "dft", "known_error": "In our tests on 21 metals, its reflectance near 633 nm missed the measured one by 4 percentage points in the median, but by 19 to 28 in copper, TiN and AuAl₂, and in an earlier test by 38 in VN."}, "notes": ["The spectrum is that of independent particles, without local fields or spin–orbit coupling. The free electrons' damping isn't calculated, but taken as 0.1 eV. The transitions between bands are smeared by 0.1 eV, and their lifetimes, which would smooth peaks and dips, are left out.", "A reflectance is a flat surface's at normal incidence, and the colour is that of its mirror reflection in daylight. They and ε are means over polarisations. The film is free-standing and has that mean ε, and the sunlight is AM1.5G. The sphere is far smaller than the wavelength, and a value for a range is a mean over photon energy.", "r²SCAN misplaces the f levels of La, so the transitions from or to them are unreliable.", "The lowest plasmon is taken as the first energy at which ε₁ rises through zero with an ε₂ under 2, or under 5 if that zero is sharp. The strongest peak of energy loss can lie far higher. Over 8 eV ε₁ often grazes zero, so the plasmon can be many eV wide, and another zero could have counted. Its energy hasn't been tested against measurement."], "caution": "The crystal's structure or ground state is in some doubt; see the notes after the results.", "values": {"unscreened_plasma_energy_of_free_electrons_eV": 3.03, "polarisation_of_plasmon_and_onset": "none, as they are those of the mean ε", "lowest_plasmon_eV": 10.84, "interband_onset_eV": null, "reflectance_percent": {"450 nm": 58, "550 nm": 61, "633 nm": 57, "650 nm": 57}, "permittivity_at_633_nm": {"ε1": -2.3, "ε2": 23}, "interband_ε2": {"0.5 eV": 46, "0.75 eV": 25, "1 eV": 32, "1.25 eV": 34, "1.5 eV": 31, "2 eV": 22, "3 eV": 11, "5 eV": 6.0}, "plasmonic_quality_−ε1/ε2_at_633_nm": 0.1, "colour_CIELAB": {"L*": 82, "a*": -4, "b*": 2, "C*": 5}, "sunlight_absorbed_by_an_opaque_piece_percent": 40, "daylight_through_a_10_nm_film_percent": 21, "width_of_hyperbolic_range_eV": 0.0, "absorption_of_a_small_sphere_in_water_um2_per_um3": {"400 to 700 nm": 17, "700 to 1350 nm": 4.5}, "mean_interband_ε2_from_800_to_2500_nm": 32}, "structure": {"cell": {"a": 5.511, "c": 6.744}, "sites": [["La", "1a", 0, 0, 0], ["La", "2d", "1/3", "2/3", 0.3529], ["Mg", "2d", "1/3", "2/3", 0.8566], ["Ga", "1b", 0, 0, 0.5]], "relaxed_in": "r²SCAN", "starting_structure": "a guess, made by putting other elements into a known structure and scaling its cell"}, "ground_state": {"method": "r²SCAN", "program": "dft", "energy_above_hull_meV_per_atom": 43, "magnetic_order": "none"}, "notes_on_the_results": {"notes": ["The mean ε₁ first rises through zero at 0.69 eV, but with an ε₂ of 28 that is too damped to count as a plasmon. The lowest zero that is sharp, or has little loss, is the plasmon at 10.84 eV.", "Up to 8 eV, the mean ε₂ of the transitions between bands has local peaks of 34 at 1.2 eV and 6.1 at 5.1 eV. It is already over 1 at 0.3 eV, the lowest energy that is looked at, so no onset is given. A clear window, in which it stays under 1 just above the plasmon, is looked for only where the plasmon lies under 5 eV.", "At 633 nm, depending on the polarisation, it reflects 58% across c and 56% along c, a contrast of 3 points by the unrounded values.", "Between 0.5 and 5 eV, a small sphere of it in water absorbs with its most prominent peak at 4.56 eV, where its cross-section for each volume is 103 μm² per μm³ and ε is −2.6 + 4.5i for the polarisation that absorbs most. The sphere's plasmon needs ε₁ near −3.5 and a small ε₂.", "From 4.75 eV to 4.88 eV, ε₁ is negative for one polarisation and positive for another, and that is the widest of several such stretches. But to count as hyperbolic it has to be larger in size than ε₂ in both, and no such range is 0.05 eV wide. Within that stretch it comes nearest at 4.80 eV, where ε is −1.3 + 4.9i across c and 0.27 + 5.3i along c.", "The remaining notes are on the crystal's structure and ground state.", "Another structure of this formula, one from Alexandria in space group Cmmm, lies 11 meV per atom below the crystal."]}, "run_times": {"this_property": ["r²SCAN single point with independent-particle optics (6 atoms, 448 k-points, 120 bands, k·p interpolation between the k-points): 67 s on 4 vCPUs (Intel Xeon)."]}}